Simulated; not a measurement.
{"formula": "TiP2O7", "space_group": "C2/c", "property": "electric field gradients and quadrupole couplings", "method": {"name": "r²SCAN", "program": "dft", "known_error": "In our tests on 74 crystals, 83 quadrupole couplings of various elements lay typically 10% from the measured ones, and within 25% four times in five, though small ones can be far off."}, "notes": ["The gradients are for atoms at rest. Vzz is the tensor's principal value of largest size. A coupling is the size of eQVzz/h, for the isotope's tabulated quadrupole moment Q (Stone, IAEA, INDC(NDS)-0833, 2021). A site's number counts its element's sites in the structure's order.", "The remaining notes are on the crystal's structure and ground state.", "In a wide-gap oxide of Ti, V, Nb, Ta, Mo or W, the gap in r²SCAN is typically 0 to 15% below the measured edge of absorption, by our tests."], "caution": "Some of these results are doubtful; see the notes after them.", "structure": {"cell": {"a": 6.644, "b": 7.738, "c": 9.056, "beta": 103.17}, "sites": [["Ti", "4a", 0, 0, 0], ["P", "8f", 0.1886, 0.3653, 0.2001], ["O", "4e", 0, 0.4592, 0.25], ["O", "8f", 0.1099, 0.1941, 0.1284], ["O", "8f", 0.1471, 0.1575, 0.6536], ["O", "8f", 0.2416, 0.0146, 0.9105]], "relaxed_in": "r²SCAN", "starting_structure": "a guess, made by putting other elements into another crystal's structure, and relaxing or resizing it with learned potentials"}, "values": {"sites": {"Ti": {"Vzz_1e21_V_per_m2": 1.61, "asymmetry": 0.92, "Vzz_axis": "at 40° to its shortest bond (to O)", "isotope": "49Ti", "quadrupole_coupling_size_MHz": 9.63, "highest_NQR_line_MHz": 1.88}, "P": {"Vzz_1e21_V_per_m2": 4.47, "asymmetry": 0.09}, "O1": {"Vzz_1e21_V_per_m2": 13.3, "asymmetry": 0.53, "isotope": "17O", "quadrupole_coupling_size_MHz": 8.26, "highest_NQR_line_MHz": 2.36}, "O2": {"Vzz_1e21_V_per_m2": 10.3, "asymmetry": 0.06, "isotope": "17O", "quadrupole_coupling_size_MHz": 6.34, "highest_NQR_line_MHz": 1.9}, "O3": {"Vzz_1e21_V_per_m2": 9.28, "asymmetry": 0.13, "isotope": "17O", "quadrupole_coupling_size_MHz": 5.74, "highest_NQR_line_MHz": 1.72}, "O4": {"Vzz_1e21_V_per_m2": 9.45, "asymmetry": 0.25, "isotope": "17O", "quadrupole_coupling_size_MHz": 5.85, "highest_NQR_line_MHz": 1.73}}}, "ground_state": {"method": "r²SCAN", "program": "dft", "energy_above_hull_meV_per_atom": 17, "magnetic_order": "none"}, "notes_on_the_results": {"notes": ["Where the asymmetry is near 1, Vzz's sign and axis say little.", "The remaining notes are on the crystal's structure and ground state.", "The crystal lies 17 meV per atom above another structure of this formula, one built by analogy with a form of TiAs₂O₇, in space group P2_1/c."]}, "run_times": {"this_property": ["r²SCAN single point with electric field gradients (20 atoms, 192 k-points): 11 s on 16 vCPUs (Intel Xeon)."]}}